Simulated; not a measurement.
{"formula": "RbKS", "space_group": "Pnma", "property": "point defect", "of": {"defect": "S vacancy"}, "method": {"name": "r²SCAN+rVV10 supercell at one k-point, searched from several starting structures in PBEsol, corrected for its size, and set against HSE06's band edges", "program": "VASP 6.6.1, with our DFT code for the band edges and the permittivity, and pydefect 0.10.1 for the correction", "known_error": "Seven anion vacancies' levels were 0.6 eV from measured ones on average; formation energies were 0.5 eV off for Schottky and Frenkel pairs, nearly all in halides, and a like calculation of neutral oxygen vacancies was 0.8 eV off."}, "notes": ["Charges from +2 to 0 were calculated, in a supercell of 48 atoms whose images lie 12.4 Å apart. There, at one mean-value k-point, away from Γ, VASP relaxed six defect structures with PBEsol, and then, with r²SCAN+rVV10, the best at each charge that the defect held. A relaxation stops, often at its first step in the second functional, once it is predicted to gain under 4 meV more in the first or 8 meV in the second, and that gain is counted. One that runs out of steps may have up to 50 meV left. The size correction (after Kumagai and Oba) uses a static permittivity of 7.3 to 8.0 by axis.", "The remaining notes are on the crystal's structure and ground state.", "The gap in r²SCAN+rVV10 is typically 20 to 30% too narrow, by our tests."], "caution": "Some of these results are doubtful; see the notes after them.", "values": {"host_band_gap_eV": 3.41, "stable_charges": [2, 1, 0], "further_charges_may_be_stable": true, "transition_levels": [{"charges": "+2/+1", "above_valence_band_eV": 1.12, "below_conduction_band_eV": 2.29}, {"charges": "+1/0", "above_valence_band_eV": 2.6, "below_conduction_band_eV": 0.81}], "formation_energy_with_fermi_level_at_valence_band_top_eV": {"+2": -2.86, "+1": -1.73, "0": 0.87}, "formation_energy_with_fermi_level_in_mid_gap_eV": -0.03, "growth_for_these_energies": {"favours_the_defect": "most", "chemical_potentials_from_elements_at_0_K_eV": {"S": -3.81}, "in_equilibrium_with": ["elemental K", "elemental Rb"]}, "opposite_growth": {"chemical_potentials_from_elements_at_0_K_eV": {"S": -0.64}, "in_equilibrium_with": ["solid RbKS₂ from OQMD"], "adds_to_formation_energy_eV": 3.17}, "unpaired_electrons": {"+2": 0, "+1": 1, "0": 0}, "capture_of_a_carrier": {"charge_before": 2, "captures": "electron", "zero_phonon_line_eV": 2.28, "relaxation_energy_eV": 0.52, "mean_phonon_energy_meV": 18, "huang_rhys_factor": 29.3, "classical_barrier_to_nonradiative_capture_eV": 1.5, "emission_peak_if_radiative_eV": 1.77, "emission_width_at_300_K_eV": 0.39}}, "structure": {"cell": {"a": 8.135, "b": 4.977, "c": 9.38}, "sites": [["Rb", "4c", 0.0209, 0.25, 0.1821], ["K", "4c", 0.1502, 0.25, 0.576], ["S", "4c", 0.2635, 0.25, 0.8923]], "relaxed_in": "r²SCAN+rVV10", "starting_structure": "a calculated one from the Materials Project"}, "ground_state": {"method": "r²SCAN+rVV10", "program": "our DFT code", "energy_above_hull_meV_per_atom": 0, "magnetic_order": "none"}, "notes_on_the_results": {"notes": ["Aligned by the mean electrostatic potential, HSE06's valence-band top lies 0.42 eV below r²SCAN+rVV10's, and its conduction-band bottom 0.11 eV above r²SCAN+rVV10's, whose gap is 2.88 eV with the supercell's settings. Unless it is said below, a deep level stays put while those edges move, so its depth changes by that edge's shift.", "At a charge of +2, its 4 nearest K (at first 3.11 to 3.16 Å away) move by 0.1 to 0.5 Å outwards, and its 5 nearest Rb (at first 3.36 to 3.63 Å away) move about 0.3 Å outwards. At a charge of +1, with one unpaired electron and 71% of the atoms' spin on four K and three Rb, its 4 nearest K (at first 3.11 to 3.16 Å away) move by up to 0.3 Å outwards and 0.1 Å inwards, and its 5 nearest Rb (at first 3.36 to 3.63 Å away) move about 0.2 Å outwards. At a charge of 0, its 4 nearest K (at first 3.11 to 3.16 Å away) move by under 0.05 Å on average, and its 5 nearest Rb (at first 3.36 to 3.63 Å away) move about 0.15 Å outwards.", "At a charge of +2 the defect can capture an electron from the conduction-band bottom, which frees 2.28 eV. The atoms then move, by 3.6 amu^½ Å in mass-weighted distance, and give 0.52 eV to phonons, so the emission peaks at 1.77 eV. Of that relaxation, 0.31 eV is the correction for the cell's size, mostly for the ions' polarisation beyond it. The motion and its forces are only those within the cell. By the forces that set off that motion, the phonons' mean energy is 18 meV, and so the Huang–Rhys factor is 29. That makes the band 0.23 eV wide at half its height in the cold, and 0.39 eV at 300 K. The two states' parabolas cross 1.5 eV up, which is the classical barrier to capture without light. Any error in HSE06's gap passes into these energies. Stiff modes rule the phonons' mean energy, so the Huang–Rhys factor is a lower bound. In our tests in GaN, this method's emission peaks were 0.15 to 0.9 eV too low.", "No run was made at a negative charge, since the search stops where PBEsol shows no level of the defect's own for more electrons, so such a state isn't ruled out.", "With the Fermi level less than 1.73 eV above the valence-band top its energy is below zero, so it would form until it had pushed the Fermi level back.", "HSE06 often makes so wide a gap too narrow, by a few tenths of an eV or, in the widest, by over 2 eV, so levels may lie further from one edge or both than is given, and one just inside the true gap may be missed. The edges' error also passes into the formation energies of charged states, and of those with a shallow or localised carrier.", "The remaining notes are on the crystal's structure and ground state.", "Learned potentials relaxed some other structures of this formula and put them higher, and DFT didn't calculate them, so one may still be lower."]}, "run_times": {"this_property": ["Our DFT code, r²SCAN single point, 2 runs (12 atoms): 12 s (24 k-points) and 26 s (108 k-points) on 4 vCPUs (AMD EPYC).", "Our DFT code, r²SCAN single point with band energies (12 atoms, 24 k-points, bands at 54 k-points): 8 s on 16 vCPUs (AMD EPYC).", "Our DFT code, r²SCAN single point with band energies (12 atoms, 24 k-points, bands at 4 k-points): 13 s on 4 vCPUs (AMD EPYC).", "Our DFT code, HSE06 single point (12 atoms, 45 k-points): 69 s on 16 vCPUs (AMD EPYC).", "Our DFT code, r²SCAN single point with band energies (12 atoms, 54 k-points, bands at 4 k-points): 10 s on 4 vCPUs (AMD EPYC).", "Our DFT code, r²SCAN DFPT Γ-point phonons, permittivity and Born charges with their ground state (12 atoms, 54 k-points, further k-points of its own for the field's response): 37 s on 16 vCPUs (AMD EPYC).", "pydefect, finite-size charge corrections, 8 runs: 2 to 3 s each on 4 vCPUs (AMD EPYC), summing to 18 s.", "Its runs, timed or not, include those on the perfect crystal, and any on an element, but not those behind its hull of competing phases."]}}